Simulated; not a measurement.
{"property": "capture of carriers at a defect's level", "host": "silicon", "formula": "Si", "space_group": "Fd-3m", "defect": "Ge on a site of Si next to an interstitial N", "symbol": "Ge_Si–N_i", "level": "(0/-1)", "method": "Every value is calculated by DFT, and not measured, in our plane-wave PAW DFT code. Each is under its method's name: the screened hybrid HSE06; DD-r²SCAN, which is r²SCAN with a share of 1/ε∞ = 0.089 of unscreened exact exchange; the middle-range hybrid HISS; or plain r²SCAN, whose gap is too narrow. The cell has 216 sites, on r²SCAN's lattice, with a shifted 2×2×2 k-mesh and smooth cutoffs centred on 480 eV (HSE06 and HISS) and 510 eV (DD-r²SCAN and r²SCAN). Each charge's start came from a search of many sites, shapes and spins in r²SCAN and HSE06, on an earlier build. HSE06 relaxed those starts. To find two states that a downhill path joins, one charge's structure is then given the other charge and relaxed. Each method relaxed both states at those spins, and followed each along the line through the minima, with closed shells kept unpolarised. Lower electronic states were searched for at both minima's structures, and not at the other points. The points take a looser SCF tolerance than the default, which moved a test's energy by under 0.2 meV. Where the carrier leaves its orbital on the defect, the difference of the two curves is extended as a straight line. Levels have Kumagai and Oba's correction (Phys. Rev. B 89, 195205), and count from that method's own band edges. Cross-sections follow Alkauskas, Yan and Van de Walle (Phys. Rev. B 90, 075202), on each method's anharmonic curves. All take HSE06's electron–phonon coupling with the bands within 26 meV of the edge, uncorrected for the cell's charge, and a point charge's Sommerfeld factor at HSE06's harmonic mean mass. That analysis is by our own code. There is no spin–orbit coupling, dispersion term, vibrational entropy or narrowing of the gap by vibrations.", "lab_check": {"result": "This kind missed most of the marks that were set before it was compared with measurements. Only its levels passed. The figures are HSE06's, mostly for Si, Ge and GaN, and no gate oxide or silicon nitride was checked.", "levels": "Passed in HSE06 and DD-r²SCAN, and missed in the other two. 55 of 57 were found, and missed by 0.13 eV on average (10% of the gap), and by up to 0.67. DD-r²SCAN's missed by 0.13, HISS's by 0.18 and r²SCAN's by 0.28. Differences within a host missed by 0.14 eV, which is 90% of their mean size, though those over 0.2 eV had the right sign in 93% of pairs. The only three in oxides (Ga₂O₃ and ZnO) were all about 0.4 eV too shallow (34 to 71% of their depth). HSE06's gaps of GaN and AlN are 8% too narrow, and the other hybrids' 5 to 16% too wide. Oxides' gaps may be further off.", "relaxation_energies": "Missed. 20 were too large by 0.17 eV on average (53% of the measured mean), as an offset and not a factor, and the other hybrids' were larger still. In GaN about 0.07 eV of that comes from how the measured ones are defined. Changes within a host were good to 28%, and those over 0.1 eV had the right sign in 96% of pairs. Ten phonon energies were 37% too low, largely as they leave out the ions beyond the cell.", "light": "Missed. All 16 energies were too low, by 0.45 eV on average (17%; DD-r²SCAN's missed by 12% and HISS's by 11%) and by up to 1.3 in ZnO, though changes over 0.2 eV within a host all had the right sign. Ten widths in GaN were within 11% on average, but their order was unreliable.", "cross_sections": "Missed badly. 30 of 44 got a value. The 16 that release under three times their relaxation energy were off by a median factor of 10, and by up to 10⁵. The other 14 were off by a median factor of about 6,000, and by up to 10¹⁰ or more, nearly all too low, as were all 7 at attractive centres.", "barriers": "Missed. The cross-sections' own had a value for only 11, which missed by 0.02 eV on average, or as much as their size. Of the 16 classical barriers on the curves, 8 were under 0.1 eV, and the rest were 0.12 to 2.3 eV. So a high barrier or a small cross-section here doesn't show that the real capture is slow."}, "known_error": "A random sample, of 69 levels of 25 defects, was repeated in HSE06 in a cell about twice as large, at one k-point. In gaps over 2 eV the levels moved by 0.3% of the gap on average, the relaxation energies by 1.5% of their mean and the barriers by 5% of theirs. In narrower gaps those were 1.3%, 7% and 27%, the last mostly in a few cases. Cross-sections typically moved under twofold, but at worst by over 10⁵ (in Ge). By the later, fuller set of those repeats, about one in nine distances between the minima, and one in seven Huang–Rhys factors, moved by 10% or more. Searching 26 crossings in all coordinates changed their barriers by about 20% of their mean, and lowered 5 by over 0.1 eV. In a small cell, VASP's HSE06 repeated 172 sums of the two relaxation energies to 0.3% of their mean in the wider gaps, and to 0.5% in the narrower. In one more it ended in another electronic state, and was 55% higher. A barrier that rests on an extended curve is rough. Searching 61 defects again, with three times the random moves, found a lower state at 7 of their 183 stable charges (4%).", "definitions": "Q is the mass-weighted distance along the straight line from the higher charge's minimum (x = 0) to the lower's (x = 1). A charge's relaxation energy is its energy at the other's structure above its own minimum. Its phonon energy is from the cell's curvature along Q about that minimum, and its Huang–Rhys factor counts the phonons in its relaxation. A barrier on the curves is the least classical energy at which the two states meet, with the carrier at its band's edge. Tunnelling or a crossing off the line can make a real activation energy far lower, and a repulsive centre's field adds to it. Marcus's is (released − λ)²/4λ, for the mean relaxation energy λ, where the two are within twofold. A capture is inverted if it releases more than the final charge's relaxation energy. Light's energies are vertical ones, between the level and that band's edge. They're given where they lie in the gap and both charges keep the carrier on the defect, and don't show that it glows. A width is at half height, for a Gaussian. It takes one vibration along the line for all those in the cell, and so is narrower than they would give wherever soft and stiff ones both take part. A cross-section is for direct capture by many phonons alone, into one final structure, and is the coefficient over √(3kT/m), with the density-of-states mass. It leaves out capture through excited or hydrogen-like states, other vibrations, Auger capture and light, so a real one can be far larger. The carrier is taken to be in its band, though many oxides trap holes by themselves. A host's atom between the sites, with an empty site beside it, has sometimes just swung aside by about 1 Å, with its bonds whole. A small v is a vacancy.", "notes_with_values_in_HSE06_unless_they_name_another_method": ["Some of these results are doubtful; see the notes after them."], "band_gap_eV": {"HSE06": 1.14, "DD-r²SCAN": 1.15, "HISS": 1.42, "r²SCAN": 0.77}, "level_above_valence_band_eV": {"HSE06": 0.35, "DD-r²SCAN": 0.34, "HISS": 0.54, "r²SCAN": 0.14}, "distance_between_the_minima_u½Å": {"HSE06": 2.17, "DD-r²SCAN": 2.05, "HISS": 2.49, "r²SCAN": 1.98}, "longest_move_of_an_atom_Å": {"HSE06": 0.41, "DD-r²SCAN": 0.39, "HISS": 0.5, "r²SCAN": 0.38}, "states": [{"charge": 0, "net_spin_μB": 1, "structure_in_HSE06": "One N lies between the sites, with 2 Si at 1.65 to 1.66 Å. One Ge lies on a 4-fold site of Si, with 4 Si at 2.38 to 2.40 Å. Those two atoms are 3.28 Å apart. Of the host's other atoms, these have drawn apart: Si–Si from 2.36 to 3.19 Å.", "relaxation_energy_eV": {"HSE06": 0.14, "DD-r²SCAN": 0.13, "HISS": 0.18, "r²SCAN": 0.09}, "phonon_energy_meV": {"HSE06": 22, "DD-r²SCAN": 22, "HISS": 24, "r²SCAN": 20}, "Huang_Rhys_factor": {"HSE06": 6.6, "DD-r²SCAN": 5.9, "HISS": 7.5, "r²SCAN": 4.5}}, {"charge": -1, "net_spin_μB": 0, "structure_in_HSE06": "One N lies between the sites, with 2 Si at 1.64 Å. One Ge lies on a 4-fold site of Si, with 4 Si at 2.38 to 2.40 Å. Those two atoms are 3.49 Å apart. Of the host's other atoms, these have drawn apart: Si–Si from 2.36 to 3.07 Å.", "relaxation_energy_eV": {"HSE06": 0.15, "DD-r²SCAN": 0.14, "HISS": 0.19, "r²SCAN": 0.11}, "phonon_energy_meV": {"HSE06": 18, "DD-r²SCAN": 18, "HISS": 18, "r²SCAN": 17}, "Huang_Rhys_factor": {"HSE06": 8.5, "DD-r²SCAN": 7.8, "HISS": 10.0, "r²SCAN": 6.6}}], "electron_capture": {"reaction": "Ge_Si–N_i(0) + e⁻ → Ge_Si–N_i(-1)", "centre": "neutral", "energy_released_eV": {"HSE06": 0.79, "DD-r²SCAN": 0.8, "HISS": 0.89, "r²SCAN": 0.63}, "barrier_rests_on_an_extended_curve_in": "DD-r²SCAN and r²SCAN", "barrier_on_the_curves_eV": {"HSE06": "not found, as too few points count", "DD-r²SCAN": "1.7 to over 2.5, by where the extension begins", "HISS": "not found, as too few points count", "r²SCAN": "1.3 to over 2.5, by where the extension begins"}, "Marcus's_barrier_eV": {"HSE06": 0.7, "DD-r²SCAN": 0.84, "HISS": 0.68, "r²SCAN": 0.67}, "emitted_light_eV": {"HSE06": 0.64, "DD-r²SCAN": 0.67, "HISS": 0.7, "r²SCAN": 0.52}, "its_width_at_0_K_eV": {"HSE06": 0.1, "DD-r²SCAN": 0.1, "HISS": 0.12, "r²SCAN": 0.09}, "absorbed_light_that_frees_the_carrier_eV": {"HSE06": 0.93, "DD-r²SCAN": 0.93, "HISS": 1.06, "r²SCAN": 0.72}, "no_cross_section": "The curves give none."}, "hole_capture": {"reaction": "Ge_Si–N_i(-1) + h⁺ → Ge_Si–N_i(0)", "centre": "attractive", "energy_released_eV": {"HSE06": 0.35, "DD-r²SCAN": 0.34, "HISS": 0.54, "r²SCAN": 0.14}, "barrier_rests_on_an_extended_curve_in": "r²SCAN", "barrier_on_the_curves_eV": {"HSE06": "not found, as the level stops moving", "DD-r²SCAN": "not found, as the level stops moving", "HISS": "not found, as the level stops moving", "r²SCAN": 0.04}, "Marcus's_barrier_eV": {"HSE06": 0.07, "DD-r²SCAN": 0.08, "HISS": 0.17, "r²SCAN": 0.0}, "emitted_light_eV": {"HSE06": 0.21, "DD-r²SCAN": 0.21, "HISS": 0.36, "r²SCAN": 0.05}, "its_width_at_0_K_eV": {"HSE06": 0.07, "DD-r²SCAN": 0.07, "HISS": 0.06}, "absorbed_light_that_frees_the_carrier_eV": {"HSE06": 0.5, "DD-r²SCAN": 0.48, "HISS": 0.72, "r²SCAN": 0.26}, "doubts_on_the_cross_section": "An attractive centre often captures much faster through its hydrogen-like states.", "direct_multiphonon_cross_section_at_300_K_cm²": {"r²SCAN": 6.5e-14}, "in_HSE06": {"coupling_eV_per_u½Å": 0.013, "coupling_taken_at": "Ge_Si–N_i(0)", "Sommerfeld_factor_at_300_K": 6.9}}, "agreement_between_methods": {"the_level_lies": {"in the gap's lower half": "HSE06, DD-r²SCAN, HISS and r²SCAN"}, "the_electron's_capture_is": {"inverted": "HSE06, DD-r²SCAN, HISS and r²SCAN"}, "the_hole's_capture_is": {"inverted": "HSE06, DD-r²SCAN, HISS and r²SCAN"}, "range_of_λ_among_the_hybrids_as_percent_of_its_mean": 32}, "atoms_in_HSE06": {"orbital_that_takes_the_carrier": "By Löwdin's projections at x = 0.5 and one k-point, which can make like atoms differ, it has 43% on N1 (mostly p), 8% on Si8 (mostly p), 6% on Si9 (mostly p), 5% on Si7 (mostly p) and 5% on Ge1 (mostly p), and 6% on the half of the atoms that is furthest from the defect.", "bonds_and_near_distances_that_change_most_Å_from_0_to_-1": ["Si7–Si1 2.356 → 2.305", "Si2–N1 1.664 → 1.638", "Si7–Si11 2.328 → 2.304", "Si11–Si12 2.338 → 2.319", "Si10–Si9 2.340 → 2.321", "Si9–Si2 2.340 → 2.322"], "columns": "atom | place at x = 0, in Å from the defect's middle | move to x = 1, in Å | moments at x = 0 and 1, in μB", "nearest_atoms": ["Ge1 | 0.42 0.96 1.27 | -0.01 -0.03 -0.04 | 0.06 0.00", "N1 | -0.42 -0.96 -1.27 | -0.33 -0.25 -0.03 | 0.44 0.00", "Si1 | 0.70 -2.07 -1.76 | -0.11 0.04 -0.01 | 0.07 0.00", "Si2 | -1.22 -0.23 -0.01 | 0.00 -0.06 -0.02 | 0.05 0.00", "Si3 | -0.98 2.33 2.62 | 0.01 -0.02 -0.01 | 0.02 0.00", "Si4 | 1.80 -0.49 2.58 | 0.00 0.01 0.00 | 0.01 0.00", "Si5 | 1.80 2.27 -0.19 | 0.00 0.00 0.01 | 0.00 0.00", "Si6 | -2.46 1.07 -1.46 | 0.03 -0.01 0.01 | 0.00 0.00", "Si7 | -0.90 -3.29 -2.98 | 0.06 -0.05 -0.04 | 0.07 0.00", "Si8 | 1.92 -0.49 -3.00 | -0.02 -0.01 0.05 | 0.05 0.00", "Si9 | -2.36 -1.81 1.28 | -0.03 0.04 0.04 | 0.04 0.00", "Si10 | -3.70 -0.43 2.61 | -0.03 0.00 0.04 | 0.01 0.00", "Si11 | 0.47 -4.62 -4.32 | -0.01 -0.05 -0.05 | 0.03 0.00", "Si12 | -0.93 -5.94 -5.64 | 0.00 -0.04 -0.04 | 0.01 0.00"]}, "curves_in_HSE06": {"columns": "x | Q in u½Å | the cell's energy in eV above its own minimum, of Ge_Si–N_i(0) | of Ge_Si–N_i(-1). Brackets mark a point that the curve leaves out, as one charge's electrons are changing their state there or before it, and a dash one that wasn't obtained.", "points": ["-2.61 | -5.66 | 2.596 | –", "-1.91 | -4.15 | 1.388 | –", "-1.29 | -2.80 | 0.616 | (1.035)", "-0.73 | -1.58 | 0.182 | 0.509", "0.00 | 0.00 | 0.000 | 0.149", "0.25 | 0.54 | 0.015 | 0.084", "0.50 | 1.09 | 0.051 | 0.038", "0.75 | 1.63 | 0.097 | 0.010", "1.00 | 2.17 | 0.145 | 0.000", "1.73 | 3.75 | 0.357 | 0.126", "2.45 | 5.33 | (0.923) | 0.667", "2.98 | 6.47 | (1.658) | 1.419", "3.55 | 7.72 | – | 2.567"]}, "host_crystal": {"primitive_cell_Å": ["0.0000 2.7221 -2.7221", "-2.7221 -2.7221 0.0000", "0.0000 2.7221 2.7221"], "supercell_matrix": [[-3, -6, -3], [-3, 0, 3], [-3, 0, -3]], "nearest_image_Å": 16.3, "means_over_directions_in_HSE06": {"optical_permittivity": 11.22, "static_permittivity": 11.2}, "masses_of_one_band_and_valley_in_HSE06": {"electron": {"density_of_states": 0.32, "harmonic_mean": 0.26}, "hole": {"density_of_states": 0.57, "harmonic_mean": 0.22}}}, "notes_on_the_results": {"notes_with_values_in_HSE06_unless_they_name_another_method": ["This Ge_Si–N_i(0) lies 0.58 eV above the lowest that was found at that charge, and so is metastable. The level between the two charges' lowest states is at 0.93 eV from the valence band's edge.", "In HSE06, DD-r²SCAN and HISS the level stops moving along the line before it reaches the valence band. An excited state, which an extended curve may follow, or other motions could still take it there, so this doesn't show that holes are captured slowly.", "In DD-r²SCAN and r²SCAN the range of the electron's barrier includes an extension from a point at which two orbitals seem to mix, which tends to be too high."]}, "run_times": ["HSE06 relaxation and search for lower electronic states in our DFT code, 4 runs (217 atoms): 47 to 112 s each on one H100.", "HSE06 in our DFT code: both charges' relaxations, the points of both curves, and the searches for lower electronic states (217 atoms): 577 s on one H100.", "HSE06 relaxation of the perfect supercell, and band edges in the primitive cell, in our DFT code (216 atoms): 28 s on one H200.", "HSE06 electron–phonon couplings with the band edges in our DFT code (217 atoms): 620 s on one H100.", "DD-r²SCAN in our DFT code: both charges' relaxations, the points of both curves, and the searches for lower electronic states (217 atoms): 753 s on one H100.", "DD-r²SCAN relaxation of the perfect supercell, and band edges in the primitive cell, in our DFT code (216 atoms): 21 s on one H200.", "HISS in our DFT code: both charges' relaxations, the points of both curves, and the searches for lower electronic states (217 atoms): 822 s on one H100.", "HISS relaxation of the perfect supercell, and band edges in the primitive cell, in our DFT code (216 atoms): 29 s on one H200.", "r²SCAN in our DFT code: both charges' relaxations, the points of both curves, and the searches for lower electronic states (217 atoms): 4,542 s on 32 vCPUs (AMD EPYC 9755).", "r²SCAN relaxation of the perfect supercell, and band edges in the primitive cell, in our DFT code (216 atoms): 48 s on 32 vCPUs (AMD EPYC)."]}